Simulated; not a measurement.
{"formula": "ZrCl2", "space_group": "R3m", "property": "dielectric response", "method": {"name": "r²SCAN perturbation theory for the field, and r²SCAN+rVV10 finite displacements for the vibrations, at 0 K", "program": "dft", "known_error": "In our tests against measurements, in r²SCAN, electronic permittivities over 5, in transition metals' compounds, were typically 16% too high (12 crystals), and static ones under 20 in those compounds were 13% off (10, mostly measured at room temperature)."}, "notes": ["In our tests on crystals that have gaps under 1.5 eV and no Pb or Bi, the electronic permittivity was up to 40% off.", "The indices and the reflectance, at normal incidence, hold well below the gap and above the vibrations, and the polarisability is by Clausius and Mossotti's relation. A single permittivity is a mean over directions, and the single index and the reflectance follow from the mean electronic permittivity. The principal indices are listed lowest first, and the birefringence is their spread.", "Tensors have x along a and y in the plane of a and b, and a Born tensor is that of the atom at its site's listed position, with a row for each direction of the field. An element's sites are numbered in the structure's order.", "The listed frequencies are harmonic, at Γ and transverse, with each degenerate set given once. Stability away from Γ wasn't calculated.", "The static permittivity is for a cell that keeps its shape, so it leaves out any part from a piezoelectric strain."], "caution": "The crystal's structure or ground state is in some doubt; see the notes after the results.", "values": {"static_permittivity": 9.26, "electronic_permittivity": 8.85, "ionic_permittivity": 0.41, "refractive_index": 2.98, "principal_refractive_indices": [1.929, 3.379, 3.379], "birefringence": 1.45, "reflectance_below_the_gap": 0.247, "electronic_polarisability_Å3_per_formula_unit": 11.1, "static_permittivity_tensor": [[11.9, 0, 0], [0, 11.9, 0], [0, 0, 3.89]], "electronic_permittivity_tensor": [[11.4, 0, 0], [0, 11.4, 0], [0, 0, 3.72]], "born_charges_e": [{"site": "Zr", "mean": 1.24, "tensor": [[1.35, 0, 0], [0, 1.35, 0], [0, 0, 1.02]]}, {"site": "Cl1", "mean": -0.62, "tensor": [[-0.68, 0, 0], [0, -0.68, 0], [0, 0, -0.5]]}, {"site": "Cl2", "mean": -0.62, "tensor": [[-0.67, 0, 0], [0, -0.67, 0], [0, 0, -0.52]]}], "infrared_active_frequencies_cm-1": [199, 258, 278, 343], "permittivity_that_each_adds": [0.0, 0.35, 0.0, 0.06], "other_optical_frequencies_cm-1": [], "highest_polar_longitudinal_frequency_cm-1": 351}, "structure": {"cell": {"a": 3.389, "c": 19.378}, "sites": [["Zr", "3a", 0, 0, 0], ["Cl", "3a", 0, 0, 0.245], ["Cl", "3a", 0, 0, 0.4217]], "relaxed_in": "r²SCAN+rVV10", "starting_structure": "a measured one from the Crystallography Open Database"}, "ground_state": {"method": "r²SCAN+rVV10", "program": "dft", "energy_above_hull_meV_per_atom": 0, "magnetic_order": "none"}, "notes_on_the_results": {"notes": ["Of the 0.41 that the ions add to the mean permittivity, 0.35 comes from the vibration at 258 cm⁻¹ (kinetic energy 56% Cl and 44% Zr) and 0.06 from that at 343 cm⁻¹ (56% Cl and 44% Zr). The polar vibrations' mean frequency, weighted by what each adds and taken over inverse squares, is 266 cm⁻¹.", "The lowest optical vibration's kinetic energy is 100% Cl, and the highest one's 56% Cl and 44% Zr.", "The remaining notes are on the crystal's structure and ground state.", "Learned potentials relaxed some other structures of this formula and put them higher, and DFT didn't calculate them, so one may still be lower.", "At its size, the gap in r²SCAN+rVV10 is typically 20 to 40% too narrow, by our tests, and can be under half the real one."]}, "run_times": {"this_property": ["r²SCAN+rVV10 finite-difference Γ-point phonons with their ground state (3 atoms, 256 k-points): 21 s on 4 vCPUs (AMD EPYC).", "r²SCAN DFPT permittivity and Born charges with their ground state (3 atoms, 256 k-points, further k-points of its own for the field's response): 24 s on 4 vCPUs (AMD EPYC).", "Together these used 3.0 vCPU-minutes."]}}